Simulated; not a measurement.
{"formula": "Ba4S", "space_group": "Pm-3m", "property": "orbital make-up of the electronic states", "method": {"name": "r²SCAN+rVV10, with Löwdin's projections of the states", "program": "our DFT code", "known_error": "In our tests on 61 crystals, our DFT code and VASP agreed within 0.05 eV on a centre and 1 point on a share nine times in ten, but another choice of orbitals often changes a share by 10 to 60% of itself, and typically moves a centre by 0.1 eV, or by 0.3 for an early metal's d and 0.7 for a metal's p."}, "notes": ["Our DFT code projects the states on free atoms' orbitals, made orthogonal by Löwdin's method, and our own script averages over energy, so counts and shares are approximate.", "A shell's centre is the mean energy of the middle 80% of its filled states, over all its element's atoms, and its marks are the means around their 10% and 90% points. Its count includes its share of the bonds, so a formally empty shell has one too.", "Energies are from the Fermi level, and states are counted down to −17 eV. A shell may have gaps between its marks, so its centre is a mean and needn't be a level. Weight in a distant band can pull a mark far out, and the centre too.", "Densities of states are of both spins, and are converged to about 5%, except beside narrow peaks and in dips. Those at the Fermi level are averaged over about 0.1 eV, so beside a steep edge they take in its tail.", "The rest of the states lies in shells that aren't named, such as most elements' outer s, or in no orbital, as between the atoms. Most metals' empty p shells aren't projected on, so their neighbours' counts and shares take in part of that weight.", "The empty d shell of Ba is projected on for the shares, and not for the counts.", "The d shell of Ba is wide enough to take in part of the neighbours' states, so its weight at the Fermi level can be too high.", "These states are calculated without spin–orbit coupling, which would split Ba 5p."], "caution": "The crystal's structure or ground state is in some doubt; see the notes after the results.", "structure": {"cell": {"a": 6.363}, "sites": [["Ba", "1a", 0, 0, 0], ["Ba", "3c", 0, 0.5, 0.5], ["S", "1b", 0.5, 0.5, 0.5]], "relaxed_in": "r²SCAN+rVV10", "starting_structure": "a calculated one from the Alexandria database"}, "values": {"filled_shells": {"Ba 5p": {"electrons_per_atom": 6.0, "centre_eV": -14.54, "lower_mark_eV": -14.9, "upper_mark_eV": -14.3}, "S 3p": {"electrons_per_atom": 5.5, "centre_eV": -3.62, "lower_mark_eV": -4.1, "upper_mark_eV": -3.1}}, "states_at_the_fermi_level_per_eV_per_atom": 1.04, "mean_states_per_eV_per_atom_in_ranges_from_the_fermi_level": {"−1.5 to 0 eV": 0.68, "−0.3 to 0 eV": 1.2, "0 to 0.3 eV": 0.71, "0 to 1.5 eV": 1.28}, "shares_at_the_fermi_level_percent": {"Ba 5d": 83, "S 3p": 1, "the rest": 16}, "states_at_the_fermi_level_per_eV_per_atom_of_its_element": {"Ba 5d": 1.08, "S 3p": 0.064}}, "ground_state": {"method": "r²SCAN+rVV10", "program": "our DFT code", "energy_above_hull_meV_per_atom": 105, "magnetic_order": "antiferromagnetic"}, "notes_on_the_results": {"notes": ["Within 1.5 eV of the Fermi level the density of states, per eV and atom and averaged over about 0.1 eV, is highest (2.62) at +0.75 eV. It stays above half of that from +0.33 to +0.88 eV. Unaveraged, it is under 0.002, as in a gap or a very light band, from about −1.42 to −1.22 eV.", "The remaining notes are on the crystal's structure and ground state.", "Only some starts reach its moments, and DFT often gives such a metal moments that the real one lacks, so this one's may not be real."]}, "run_times": {"this_property": ["Our DFT code, r²SCAN+rVV10 single point with density of states, 2 runs (10 atoms, 5×5×5 k-mesh, 9×9×9 k-mesh for the density of states, spin-polarised): 40 to 49 s each on 16 vCPUs (AMD EPYC).", "Of these, the runs added for the analysis of the shells (methods run: r²SCAN+rVV10) used 11 vCPU-minutes.", "Of these, the runs added for the analysis of the Fermi level (methods run: r²SCAN+rVV10) used 13 vCPU-minutes.", "A calculation may also rest on runs that weren't added for it."]}}